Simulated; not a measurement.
{"formula": "TiTaFeIr", "space_group": "F-43m", "property": "plasma frequency and Fermi velocity", "method": {"name": "r²SCAN", "program": "The DFT code and BoltzTraP2 26.3.1", "known_error": "In our tests on 28 metals, its plasma frequencies missed the measured ones by 13% in the median and were mostly too high, most of all in the magnets Fe and FeSn, at 1.7 and 2.6 times the measured."}, "notes": ["BoltzTraP2 interpolated the bands from 120 irreducible k-points. The sums over the Fermi surface are at 300 K, without spin–orbit coupling. The plasma frequency is Drude's, unscreened. All electrons are taken to have one mean free path λ, which isn't calculated. Correlations that make electrons heavier are left out.", "These are the figures of the magnetic order that is given, and can change much with that order.", "The remaining notes are on the crystal's structure and ground state.", "r²SCAN puts the magnetic metals Cr, Fe and Co too low in energy beside many of their compounds, so one that has been made can seem unstable, most of all where that element is among its competing phases.", "r²SCAN can give a metal moments that are too large, or that the real one lacks, and can choose the wrong order."], "values": {"plasma_frequency_eV": 3.99, "rms_fermi_velocity_1e5_m_per_s": 3.98, "resistivity_times_mean_free_path_1e-16_ohm_m2": 12.8, "spin_polarisation_of_current_percent": 38}, "structure": {"cell": {"a": 6.199}, "sites": [["Ti", "4a", 0, 0, 0], ["Ta", "4b", 0.5, 0.5, 0.5], ["Fe", "4c", 0.25, 0.25, 0.25], ["Ir", "4d", 0.75, 0.75, 0.75]], "relaxed_in": "r²SCAN", "starting_structure": "a calculated one from the Alexandria database"}, "ground_state": {"method": "r²SCAN", "program": "dft", "energy_above_hull_meV_per_atom": 75, "magnetic_order": "ferromagnetic"}, "notes_on_the_results": {"notes": ["The mean plasma frequency is 3.31 eV for the majority spin and 2.23 eV for the minority spin, which add in squares. In these sums the two spins have 0.47 and 0.11 states per eV and atom, with root-mean-square velocities of 3.65 and 5.18 × 10⁵ m/s. With one relaxation time, the current's spin polarisation is 38%, in favour of the majority spin."]}, "run_times": {"this_property": ["r²SCAN single point with band energies, 3 runs (4 atoms, 15×15×15 k-mesh, spin-polarised): from 31 s (bands at 56 k-points) to 61 s (bands at 320 k-points) on 4 vCPUs (Intel Xeon), summing to 2.1 min.", "BoltzTraP2, band interpolation and Boltzmann transport, 2 runs (4 atoms, 8 bands): 7 s (56 irreducible k-points) and 9 s (120 irreducible k-points) on 4 vCPUs (Intel Xeon).", "Together these used 9.6 vCPU-minutes."]}}